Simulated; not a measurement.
{"formula": "Zr4Ru7Ge6", "space_group": "Im-3m", "property": "orbital make-up of the electronic states", "method": {"name": "r²SCAN, with Löwdin's projections of the states", "program": "our DFT code", "known_error": "In our tests on 61 crystals, our DFT code and VASP agreed within 0.05 eV on a centre and 1 point on a share nine times in ten, but another choice of orbitals often changes a share by 10 to 60% of itself, and typically moves a centre by 0.1 eV, or by 0.3 for an early metal's d and 0.7 for a metal's p."}, "notes": ["Our DFT code projects the states on free atoms' orbitals, made orthogonal by Löwdin's method, and our own script averages over energy, so counts and shares are approximate.", "A shell's centre is the mean energy of the middle 80% of its filled states, over all its element's atoms, and its marks are the means around their 10% and 90% points. Its count includes its share of the bonds, so a formally empty shell has one too.", "Energies are from the Fermi level, and states are counted down to −12 eV, or −17 for Zr 4d, Ge 4s and Ge 4p. A shell may have gaps between its marks, so its centre is a mean and needn't be a level. Weight in a distant band can pull a mark far out, and the centre too.", "Densities of states are of both spins, and are converged to about 5%, except beside narrow peaks and in dips. Those at the Fermi level are averaged over about 0.1 eV, so beside a steep edge they take in its tail.", "The rest of the states lies in shells that aren't named, such as most elements' outer s, or in no orbital, as between the atoms. Most metals' empty p shells aren't projected on, so their neighbours' counts and shares take in part of that weight."], "values": {"filled_shells": {"Zr 4d": {"electrons_per_atom": 2.9, "centre_eV": -2.86, "lower_mark_eV": -6.5, "upper_mark_eV": -0.7}, "Ru 4d": {"electrons_per_atom": 7.4, "centre_eV": -2.59, "lower_mark_eV": -5.0, "upper_mark_eV": -0.8}, "Ge 4s": {"electrons_per_atom": 1.3, "centre_eV": -9.38, "lower_mark_eV": -10.6, "upper_mark_eV": -5.1}, "Ge 4p": {"electrons_per_atom": 2.9, "centre_eV": -3.56, "lower_mark_eV": -5.8, "upper_mark_eV": -0.9}}, "states_at_the_fermi_level_per_eV_per_atom": 0.24, "mean_states_per_eV_per_atom_in_ranges_from_the_fermi_level": {"−1.5 to 0 eV": 0.75, "−0.3 to 0 eV": 0.33, "0 to 0.3 eV": 0.56, "0 to 1.5 eV": 0.44}, "shares_at_the_fermi_level_percent": {"Ru 4d": 55, "Ge 4p": 22, "Zr 4d": 14, "the rest": 9}, "states_at_the_fermi_level_per_eV_per_atom_of_its_element": {"Zr 4d": 0.15, "Ru 4d": 0.32, "Ge 4s": 0.001, "Ge 4p": 0.15}}, "structure": {"cell": {"a": 8.137}, "sites": [["Zr", "8c", 0.25, 0.25, 0.25], ["Ru", "2a", 0, 0, 0], ["Ru", "12d", 0.25, 0, 0.5], ["Ge", "12e", 0.3094, 0, 0]], "relaxed_in": "r²SCAN", "starting_structure": "a calculated one from the Alexandria database"}, "ground_state": {"method": "r²SCAN", "program": "our DFT code", "energy_above_hull_meV_per_atom": 0, "magnetic_order": "none"}, "notes_on_the_results": {"notes": ["Within 1.5 eV of the Fermi level the density of states, per eV and atom and averaged over about 0.1 eV, is highest (1.06) at −1.10 eV. Within 1.5 eV of the Fermi level it is lowest (0.085) at +0.70 eV."]}, "run_times": {"this_property": ["Our DFT code, r²SCAN single point with density of states (17 atoms, 6×6×6 k-mesh, 12×12×12 k-mesh for the density of states): 32 s on 16 vCPUs (Intel Xeon)."]}}